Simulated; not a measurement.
{"series": "Loss of SiMe3 from Ge(SiMe3)Z3 as a radical, in the gas", "what_changes": "the ligand Z, which stays", "about": "These values are gathered from the members' own records, and the series may have further members that aren't given here. A pair of members is compared in the methods that have both. The methods disagree on it if two put it in opposite orders, each by more than any stated margin, and it's otherwise too close to tell if one is within that margin. Signs are counted likewise. A percentage is null where the mean size is within the margin. Agreement between methods doesn't show that they're right.", "quantities": [{"quantity": "the reaction's enthalpy at 298 K, in kJ/mol", "methods_and_checks": ["Single points, in Gaussian bases, on PBE0-D3(BJ) structures, with shared vibrational and spin–orbit terms. CCSD(T) is in a triple-zeta basis, with MP2's correction to quadruple zeta. A member may never have been made. The check that follows covers only the members that are marked as within it. On 36 measured main-group bond enthalpies (nearly all to H, halogens or alkyls, and none of them to Ga or In), ωB97M-V is off by a mean of 10 kJ/mol (3.1%), and passes the marks that were set beforehand."], "members": [{"member": "GeH3(SiMe3) (Z = H)", "note": "It's within the check.", "ωB97M-V": 316.5, "PBE0-D3(BJ)": 306.7, "r²SCAN-D4": 295.9, "ωB97M(2)": 319.7, "CCSD(T)": 318.0}, {"member": "GeMe3(SiMe3) (Z = Me)", "note": "It's within the check.", "ωB97M-V": 315.8, "PBE0-D3(BJ)": 304.3, "r²SCAN-D4": 291.6, "ωB97M(2)": 319.0, "CCSD(T)": 318.9}, {"member": "Ge(SiMe3)4 (Z = SiMe3, trimethylsilyl)", "note": "It's within the check.", "ωB97M-V": 316.4, "PBE0-D3(BJ)": 304.6, "r²SCAN-D4": 287.2, "ωB97M(2)": 317.8}, {"member": "Ge(SiMe3)Cl3 (Z = Cl)", "note": "It's within the check.", "ωB97M-V": 332.4, "PBE0-D3(BJ)": 319.7, "r²SCAN-D4": 306.2, "ωB97M(2)": 337.4, "CCSD(T)": 336.9}], "agreement": {"margin": 4.0, "all methods": {"on_each_member's_sign": {"agree": 4, "disagree": 0}, "on_each_pair's_order": {"agree": 3, "disagree": 0, "too_close_to_tell": 3}}, "PBE0-D3(BJ) against ωB97M-V": {"on_each_member's_sign": {"agree": 4, "disagree": 0}, "on_each_pair's_order": {"agree": 3, "disagree": 0, "too_close_to_tell": 3}, "mean_difference": -11.4, "mean_absolute_difference_as_percent_of_the_mean_size": 3.6, "mean_absolute_difference_in_changes_between_members_as_percent_of_their_mean_size": 18.0}, "r²SCAN-D4 against ωB97M-V": {"on_each_member's_sign": {"agree": 4, "disagree": 0}, "on_each_pair's_order": {"agree": 3, "disagree": 0, "too_close_to_tell": 3}, "mean_difference": -25.0, "mean_absolute_difference_as_percent_of_the_mean_size": 7.8, "mean_absolute_difference_in_changes_between_members_as_percent_of_their_mean_size": 55.7}, "ωB97M(2) against ωB97M-V": {"on_each_member's_sign": {"agree": 4, "disagree": 0}, "on_each_pair's_order": {"agree": 3, "disagree": 0, "too_close_to_tell": 3}, "mean_difference": 3.2, "mean_absolute_difference_as_percent_of_the_mean_size": 1.0, "mean_absolute_difference_in_changes_between_members_as_percent_of_their_mean_size": 21.6}, "CCSD(T) against ωB97M-V": {"on_each_member's_sign": {"agree": 3, "disagree": 0}, "on_each_pair's_order": {"agree": 2, "disagree": 0, "too_close_to_tell": 1}, "mean_difference": 3.03, "mean_absolute_difference_as_percent_of_the_mean_size": 0.9, "mean_absolute_difference_in_changes_between_members_as_percent_of_their_mean_size": 18.1}}}, {"quantity": "the length of the bond that breaks, in Å", "methods_and_checks": ["Relaxed in PBE0-D3(BJ), in the DFT code. On 33 measured gas-phase bond lengths, PBE0-D3(BJ) is off by a mean of 0.009 Å (0.5%), and passes the marks that were set beforehand."], "members": [{"member": "GeH3(SiMe3) (Z = H)", "PBE0-D3(BJ)": 2.378}, {"member": "GeMe3(SiMe3) (Z = Me)", "PBE0-D3(BJ)": 2.382}, {"member": "Ge(SiMe3)4 (Z = SiMe3, trimethylsilyl)", "PBE0-D3(BJ)": 2.376}, {"member": "Ge(SiMe3)Cl3 (Z = Cl)", "PBE0-D3(BJ)": 2.392}]}]}